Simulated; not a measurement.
{"formula": "AgZn2GaSe4", "space_group": "I-42m", "property": "point defect", "of": {"defect": "Se vacancy"}, "method": {"name": "r²SCAN supercell at one k-point, searched from several starting structures in PBEsol, corrected for its size, and set against HSE06's band edges", "program": "VASP 6.6.1, with our DFT code for the band edges and the permittivity, and pydefect 0.10.1 for the correction", "known_error": "Seven anion vacancies' levels were 0.6 eV from measured ones on average; formation energies were 0.5 eV off for Schottky and Frenkel pairs, nearly all in halides, and a like calculation of neutral oxygen vacancies was 0.8 eV off."}, "notes": ["Charges from +2 to −2 were calculated, in a supercell of 48 atoms whose images lie 10.8 Å apart. There, at one mean-value k-point, away from Γ, VASP relaxed 14 defect structures with PBEsol, and then, with r²SCAN, the best at each charge that the defect held. A relaxation stops, often at its first step in the second functional, once it is predicted to gain under 4 meV more in the first or 8 meV in the second, and that gain is counted. One that runs out of steps may have up to 50 meV left. The size correction (after Kumagai and Oba) uses a static permittivity of 10.0 to 10.1 by axis.", "Only the nearest neighbours are listed, so longer bonds may be left out.", "The remaining notes are on the crystal's structure and ground state.", "r²SCAN puts Cu's and Ag's filled d levels too high, so such a compound's gap is typically 0.6 to 1.1 eV too narrow, and can close."], "caution": "Some of these results are doubtful; see the notes after them.", "structure": {"cell": {"a": 5.823, "c": 11.212}, "sites": [["Ag", "2a", 0, 0, 0], ["Zn", "4d", 0, 0.5, 0.25], ["Ga", "2b", 0, 0, 0.5], ["Se", "8i", 0.2346, 0.2346, 0.3707]], "relaxed_in": "r²SCAN", "starting_structure": "a calculated one from the Materials Project"}, "values": {"host_band_gap_eV": 1.84, "stable_charges": [2, 0], "transition_levels": [{"charges": "+2/0", "above_valence_band_eV": 0.71, "below_conduction_band_eV": 1.13}], "formation_energy_with_fermi_level_at_valence_band_top_eV": {"+2": 0.73, "0": 2.15, "-1": 4.07, "-2": 6.06}, "formation_energy_with_fermi_level_in_mid_gap_eV": 2.15, "growth_for_these_energies": {"favours_the_defect": "most", "chemical_potentials_from_elements_at_0_K_eV": {"Se": -0.63}, "in_equilibrium_with": ["the phases into which the crystal would decompose, in its place", "elemental Ag", "solid ZnSe from the Materials Project", "solid AgGaSe₂ from the Materials Project", "solid ZnGa₂Se₄ from the Materials Project"]}, "opposite_growth": {"chemical_potentials_from_elements_at_0_K_eV": {"Se": 0.0}, "in_equilibrium_with": ["the phases into which the crystal would decompose, in its place", "elemental Se"], "adds_to_formation_energy_eV": 0.63}}, "ground_state": {"method": "r²SCAN", "program": "our DFT code", "energy_above_hull_meV_per_atom": 9, "magnetic_order": "none"}, "notes_on_the_results": {"notes": ["Aligned by the mean electrostatic potential, HSE06's valence-band top lies 0.36 eV below r²SCAN's, and its conduction-band bottom 0.22 eV above r²SCAN's, whose gap is 1.25 eV with the supercell's settings. Unless it is said below, a deep level stays put while those edges move, so its depth changes by that edge's shift.", "The level (+2/0) takes more than one electron at once (negative U), and there the charge +1 lies 0.41 eV higher with its electron self-trapped (and its self-interaction taken out). No negative state was found to be stable in the gap (though the crossing (0/−1) lies only 0.09 eV inside the conduction band).", "At a charge of +2, its nearest Ga (at first 2.42 Å away) moves about 0.65 Å outwards, its 2 nearest Zn (at first 2.47 Å away) move about 0.7 Å outwards, and its nearest Ag (at first 2.62 Å away) moves about 0.45 Å outwards. At a charge of 0, one Ag atom nearby moves 1.3 Å towards the site, and then has 1 Ga at 2.58 Å, 1 Zn at 2.76 Å and 2 Se at 2.91 to 3.11 Å.", "At a charge of −2 it or the atoms near it can rearrange, but the best such structure that was found misses being stable by 0.24 eV where it comes nearest: one Ag atom nearby moves 1.4 Å towards the site, and then has 1 Ga at 2.54 Å, 2 Zn at 2.70 Å and 2 Se at 3.02 to 3.06 Å.", "These energies put the crystal 9 meV per atom above its competing phases of other formulas, which is within the functional's error, so it is taken as level with them, which narrows the chemical potentials' range or fixes them.", "The following capture's numbers are only for information, and aren't settled, since one of its two states is never stable. At a charge of +1 the defect can capture a hole from the valence-band top, which frees 1.12 eV. The atoms then move, by 6.0 amu^½ Å in mass-weighted distance, and give 0.68 eV to phonons, so the emission peaks at 0.44 eV. Of that relaxation, 0.08 eV is the correction for the cell's size, mostly for the ions' polarisation beyond it. The motion and its forces are only those within the cell. By the forces that set off that motion, the phonons' mean energy is 16 meV, and so the Huang–Rhys factor is 43. That makes the band 0.24 eV wide at half its height in the cold, and 0.45 eV at 300 K. The two states' parabolas cross 0.07 eV up, which is the classical barrier to capture without light. Any error in HSE06's gap passes into these energies. This capture is at the level (+2/+1), 1.12 eV above the valence-band top and 0.72 eV below the conduction-band bottom. That isn't among the levels above, since the state at a charge of +1 misses being stable by 0.41 eV where it comes nearest. In that state the electron traps itself. 35% of its orbital is on one Ga, with 34% in all on three Se nearby. The Ga's 3 bonds to Se, of 2.33 Å, lengthen by 0.11 Å. The Ga moves 0.64 Å relative to those neighbours.", "With the Fermi level at the valence-band top, the formation energy is 1.84 eV at a charge of +1. By these runs that charge is never stable.", "The remaining notes are on the crystal's structure and ground state.", "Learned potentials relaxed some other structures of this formula and put them higher, and DFT didn't calculate them, so one may still be lower."]}, "run_times": {"this_property": ["Our DFT code, r²SCAN single point (8 atoms, 75 k-points): 5 s on 4 vCPUs (Intel Xeon 6975P-C).", "Our DFT code, HSE06 single point (8 atoms, 75 k-points): 35 s on 16 vCPUs (AMD EPYC).", "Our DFT code, r²SCAN single point with band energies (8 atoms, 5×5×5 k-mesh, bands at 4 k-points): 9 s on 4 vCPUs (AMD EPYC).", "Our DFT code, r²SCAN DFPT Γ-point phonons, permittivity and Born charges with their ground state (8 atoms, 147 k-points, 8×8×8 k-mesh for the density and further k-points of its own for the field's response): 74 s on 16 vCPUs (AMD EPYC).", "pydefect, finite-size charge corrections, 21 runs: 2 to 4 s each on 4 vCPUs, summing to 56 s.", "Its runs, timed or not, include those on the perfect crystal, and any on an element, but not those behind its hull of competing phases."]}}